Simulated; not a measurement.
{"formula": "K3NdY2Se6", "space_group": "C2/m", "property": "relaxed structure and formation energy", "method": {"name": "r²SCAN+rVV10", "program": "our DFT code"}, "notes": ["A learned potential took the relaxation's first steps, and DFT finished it. No distortion of lower symmetry was looked for, except any that an order of spins or orbitals brings, so the crystal may be unstable against one.", "The hull is built from a list of measured and predicted phases of these elements, in the same method. Most of those were relaxed by a learned potential and then loosely by DFT, which in a few left the potential's cell as it was.", "A label such as K1 counts that element's sites, in the structure's order.", "The formation energy is relative to bcc K, double hcp Nd, hcp Y (ferromagnetic in r²SCAN+rVV10, unlike the real metal; the moments lower that metal by about 40 meV per Y atom) and trigonal Se.", "Our list of phases has no other structure of this formula, so none was compared.", "Nd is calculated as trivalent, with its 4f electrons held in the core, so their moment and levels are left out. Its PAW file is pslibrary's, regenerated with an added f projector that was set by agreement with VASP.", "Holding 4f in the core leaves false steps in formation energy from one lanthanide to the next. The energy above the hull mostly cancels these steps. A frozen 4f shell overstates the lanthanides' contraction. In our r²SCAN tests against measured cells, insulators' volumes were typically 2% too large with Pr or Nd and 1 to 2% too small with Dy to Tm, against 0.5% too large with Y, La or Lu.", "The gap in r²SCAN+rVV10 is usually too narrow, but the 4f levels that are left out, above all Pr's and Tb's, can really lie inside a wide gap, and make the real one narrower still."], "structure": {"cell": {"a": 7.316, "b": 12.669, "c": 7.945, "beta": 107.89}, "sites": [["K", "2a", 0, 0, 0], ["K", "4g", 0, 0.335, 0], ["Nd", "2d", 0, 0.5, 0.5], ["Y", "4h", 0, 0.1669, 0.5], ["Se", "4i", 0.2289, 0, 0.7097], ["Se", "8j", 0.2407, 0.3295, 0.7103]], "relaxed_in": "r²SCAN+rVV10", "before_relaxation": {"source": "a calculated one from the Alexandria database", "space_group": "C2/m", "cell": {"a": 7.38, "b": 12.786, "c": 8.079, "beta": 107.73}, "sites": [["K", "2a", 0, 0, 0], ["K", "4g", 0, 0.3346, 0], ["Nd", "2d", 0, 0.5, 0.5], ["Y", "4h", 0, 0.1668, 0.5], ["Se", "4i", 0.2282, 0, 0.7072], ["Se", "8j", 0.2396, 0.3296, 0.7073]]}}, "values": {"formation_energy_eV_per_atom": -2.049, "energy_above_hull_meV_per_atom": 3, "band_gap_eV": 2.23, "gap_is_direct": false, "least_direct_gap_eV": 2.68, "density_g_per_cm3": 4.33, "volume_Å3_per_atom": 29.2, "magnetic_order_without_4f_moments": "none", "dimensions_of_bonding": 3, "is_polar": false, "nearest_neighbours_Å": {"Y–Se": 2.89, "Nd–Se": 2.96, "K–Se": 3.24}, "neighbours": {"K1": "6 Se (2 at 3.24 and 4 at 3.30 Å) [KSe₆ octahedron, angles 79 to 101°]", "K2": "6 Se (2 at 3.25, 2 at 3.29 and 2 at 3.30 Å) [KSe₆ octahedron, angles 79 to 101°]", "Nd": "6 Se at 2.96 Å [NdSe₆ octahedron, angles 86 to 94°]", "Y": "6 Se at 2.89 Å [YSe₆ octahedron, angles 86 to 93°]", "Se1": "2 Y at 2.89 Å, 1 Nd at 2.96 Å and 3 K (1 at 3.24 and 2 at 3.29 Å)", "Se2": "2 Y at 2.89 Å, 1 Nd at 2.96 Å and 3 K (1 at 3.25 and 2 at 3.30 Å)"}, "lowest_mixture_of_other_formulas": [{"formula": "KYSe2", "space_group": "R-3m", "share_of_atoms": 0.667, "formation_energy_eV_per_atom": -2.06, "structure_is_by_analogy": true}, {"formula": "KNdSe2", "space_group": "R-3m", "share_of_atoms": 0.333, "formation_energy_eV_per_atom": -2.036, "structure_is_by_analogy": true}], "energy_above_that_mixture_meV_per_atom": 3}, "notes_on_the_results": {"notes": ["Through its 6 Se, Nd shares edges with 6 Y. Through its 6 Se, Y shares edges with 3 Nd and 3 Y. That count leaves out K.", "No moments survive from a start with parallel spins.", "The band gap is indirect, from Γ to the zone-boundary point k = (0, 1, 0). The least direct gap lies at a point near k = (0, 0.85, 0). Here k is in the reciprocal axes of the conventional cell."], "on_the_method": {"known_error": "On compounds with a large volume per atom in our tests, it missed measured formation enthalpies by 0.06 eV per atom and volumes by 1.7% on average. Its competing phases and elements may have used any of our builds. Put on one zero, their energies agreed within 0.13 meV per atom in nine of ten, but about one magnetic run in fifty ended in another state."}}, "run_times": {"relaxation_and_ground_state": ["The learned potential PET-OMat, first guess at the structure, which DFT may not use (12 atoms): 6 s on 4 vCPUs (Intel Xeon).", "Our DFT code, r²SCAN+rVV10 single point (12 atoms, 30 k-points, spin-polarised): 35 s on 4 vCPUs (Intel Xeon).", "Our DFT code, r²SCAN+rVV10 single point (12 atoms, 5×5×5 k-mesh): 15 s on 16 vCPUs (Intel Xeon).", "Our DFT code, r²SCAN+rVV10 relaxation (12 atoms, 30 k-points, 5 steps): 9 s on 16 vCPUs (Intel Xeon).", "Our DFT code, r²SCAN+rVV10 single point with band energies, 2 runs (12 atoms, 24 k-points): 11 s (bands at 47 k-points) and 16 s (bands at 69 k-points) on 16 vCPUs (Intel Xeon).", "Our DFT code, r²SCAN+rVV10 single point with band energies (12 atoms, 24 k-points, bands at 23 k-points): 28 s on 4 vCPUs (Intel Xeon).", "Together these used 18 vCPU-minutes."]}}